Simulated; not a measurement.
{"formula": "MnFe(PO4)2", "space_group": "Pmn2_1", "property": "a calculation that gave no result", "of": {"calculation": "magnetocrystalline anisotropy", "settings": {"functional": "r2SCAN", "self-consistent": false}}, "method": {"name": "magnetocrystalline anisotropy, for the crystal as relaxed in r²SCAN+U (U = 1.7 eV on Mn and 2.5 eV on Fe)", "program": "dft"}, "notes": ["The remaining notes are on the crystal's structure and ground state.", "In our tests on oxides, the gap in r²SCAN with a U missed measured ones by 0.5 eV on average, and was about as often too wide as too narrow.", "r²SCAN+U can choose the wrong magnetic order, or give one to a crystal that really has none."], "structure": {"cell": {"a": 5.898, "b": 9.765, "c": 4.81}, "sites": [["Mn", "2a", 0, 0.0354, 0], ["Fe", "2a", 0, 0.5249, 0.377], ["P", "2a", 0, 0.3446, 0.8255], ["P", "2a", 0, 0.8487, 0.5205], ["O", "2a", 0, 0.1914, 0.7655], ["O", "2a", 0, 0.3688, 0.136], ["O", "2a", 0, 0.6951, 0.5708], ["O", "2a", 0, 0.8735, 0.2061], ["O", "4b", 0.2021, 0.4189, 0.6777], ["O", "4b", 0.2035, 0.9185, 0.6665]], "relaxed_in": "r²SCAN+U (U = 1.7 eV on Mn and 2.5 eV on Fe)", "starting_structure": "a calculated one from the Alexandria database"}, "ground_state": {"method": "r²SCAN+U", "program": "dft", "energy_above_hull_meV_per_atom": 11, "magnetic_order": "antiferromagnetic"}, "notes_on_the_results": {"notes": ["The anisotropy is not settled, since the spins' response to spin–orbit coupling comes out unstable. An unstable response may be the method's fault, or the calculated collinear order may be no minimum."]}, "run_times": {"this_calculation": ["r²SCAN single point with force-theorem magnetic anisotropy, stopped by an error, 3 runs (24 atoms, 32 k-points, spin-polarised): 53 s to 2.6 min each on 16 vCPUs (AMD EPYC), summing to 4.7 min."]}}